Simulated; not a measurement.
{"step": "Rh(hfac)(CO)2* → Rh(CF3C(O)CC(CF3)O)(CO)2* + H*", "covered_by": "Si*, 8 in the cell, or 4.5 a nm²", "abbreviations": {"hfac": "hexafluoroacetylacetonate, C5HO2F6"}, "face": "Rh(211)", "about": "Part of a network of reactions for the thermal atomic layer deposition of Rh on itself. The slab was cut from the crystal at rev-vdW-DF2's lattice (a = 3.811 Å), and is 8.4 Å thick, with its lowest 50% of atoms held. It has (111) terraces three atoms wide, between (100) steps. In rev-vdW-DF2's tests of this slab with Cl, CO and an adatom, a finer k-mesh than the energies' moved an energy of adsorption by up to 0.02 eV (1.3%), a wider cell (where the site was the same) by 0.006 eV (0.4%), and more held layers by 0.03 eV (1.7%), where the percentages are of those energies' mean size. The clean slab has no moment in rev-vdW-DF2, but r²SCAN+rVV10 has a magnetic state that is 2 meV an atom lower, which isn't used.", "method": "Plane-wave PAW DFT in our DFT code. rev-vdW-DF2 made the structures and vibrations, from starts that learned potentials proposed, and r²SCAN+rVV10, optB88-vdW and RPBE are single points on those structures. optB88-vdW is close kin to rev-vdW-DF2, so their agreement shows little. RPBE has no dispersion, so it binds large fragments too weakly, to the slab and to each other. A star marks what is adsorbed. Energies are electronic, with no zero-point energy unless they say so. PET-MAD ran with D3 dispersion. The slab is Rh120, with its lowest 60 atoms held, in a cell of 1.78 nm² by 25 Å, with a dipole correction. Its k-mesh is 2×2 shifted for structures and 2×2 shifted for energies, which are extrapolated from a Gaussian smearing of 0.2 eV. Each energy had a search for lower electronic states. rev-vdW-DF2's also tested for a magnet, and the other methods have spin only where it found one. In a bond or a structure the slab's atoms are marked (s) and the layer's (l), and z is from the slab's highest atom under the layer alone. Atoms count as bonded within 1.22 times the sum of their covalent radii plus 0.1 Å, and hollows of different stacking aren't told apart. Wavenumbers are with the slab held still, so by the reduced mass the stretch of a bond to one of its atoms is too low, by up to about half where that atom is much the lighter. The layer is held still too, so the stretch of a heavy atom's bond to one of its light atoms can be several times too low. The layer serves as the surface. Its atoms stay near their places in the lowest arrangement found in which all touch the slab, and none of the slab's moves by over about 1.8 Å. Each energy is taken against that layer alone. Whatever the equation names is added to the whole layer. Whether such a layer would form, or last at a process's temperature, isn't tested here. Each reactant and product is at its lowest found, in a cell of its own with the whole layer.", "the_layer_alone_in_rev-vdW-DF2": {"copies_by_their_bonds": {"Si to 5 Rh": 8}, "contacts_of_bonding_length_between_copies": {"Si–Si": 6}}, "search": "The learned potential PET-MAD began 18 scans and 40 guesses with the bonds half made, and refined the lowest. DFT tried 1 of its lowest paths, and a lower one may exist. Moves between sites are taken to be faster than the step.", "known_errors": ["Against 15 barriers of small molecules on Ru, Rh, Ir and NiAl, derived from measurements (three are those of functionals that match molecular beams, one of them RPBE), the mean absolute error was 0.41 eV (46% of the mean size) in rev-vdW-DF2, 0.50 (55%) in r²SCAN+rVV10, 0.35 (39%) in optB88-vdW and 0.16 (18%) in RPBE. On average rev-vdW-DF2 put the 7 from the gas 0.56 eV (77%) too low, the 5 splittings on the surface 0.29 eV (31%) too low and the 3 recombinations 0.28 eV (22%) too high. In rev-vdW-DF2, 29 differences between them of over 0.2 eV (0.87 on average) were 58% off, and 86% had the right sign. So rev-vdW-DF2 missed our pass mark (0.2 eV and 25%, with differences under 50% off and 85% right in sign). RPBE met it. Trends between faces are barely tested. No measured case had a halogen, a precursor or a large ligand, or was on Mo or a silicide.", "In all 26 whole reactions that were checked against tabulated enthalpies (of metal halides, carbonyls and RuO₄), all four methods put the way from the gaseous precursor to the film too far uphill, by a mean 1.6 to 1.9 eV a molecule (47% to 57% of the mean size). Their spread doesn't show this error, and how it's shared among the steps is unknown.", "That check is of clean faces. Among spectators only two values were checked, water's binding among O on Ru and CO's barrier to burning among O on Rh (with 0.44 of a layer, against the measured 0.5), and the mean absolute error was 0.18 eV (20% of the mean size) in rev-vdW-DF2, 0.33 (37%) in r²SCAN+rVV10, 0.18 (21%) in optB88-vdW and 0.27 (30%) in RPBE. These are too few for a pass.", "A lower arrangement may exist. A fragment that is no step's reactant has seldom had such a start.", "Of 161 random states and tops on covered faces, a search twice as long from another seed found one lower by over 0.1 eV for 29 (18%), by 1.12 eV at most, and only a higher one for 25. It found one for 1 of the 2 that had none.", "In 14 random cases with no spin in the narrower cells, VASP's r²SCAN+rVV10 gave the saddles' heights over their two ends within 0.008 eV of this program's on average (1.0% of their mean size), and 0.04 eV at worst."], "outcome": "The top is a saddle that was converged on DFT's forces, with a negative curvature along its mode. DFT relaxations from its two sides gave the structures before and after it. Those could stop at 0.05 eV/Å, so either may be a shelf and no true minimum.", "top_above_the_reactants_eV": {"covered": {"rev-vdW-DF2": 0.84, "r²SCAN+rVV10": 0.9, "optB88-vdW": 0.99, "RPBE": 0.97, "range": "0.15 eV, 16% of their mean size (0.15 eV without RPBE)"}, "clean": {"rev-vdW-DF2": 1.41, "r²SCAN+rVV10": 1.39, "optB88-vdW": 1.52, "RPBE": 1.71}}, "top_above_the_free_molecule_eV": {"covered": {"rev-vdW-DF2": -2.56, "r²SCAN+rVV10": -3.43, "optB88-vdW": -2.34, "RPBE": 0.56, "range": "3.99 eV, 180% of their mean size (1.09 eV without RPBE)", "signs": "differ, but only by RPBE's"}, "clean": {"rev-vdW-DF2": -2.63, "r²SCAN+rVV10": -3.41, "optB88-vdW": -2.56, "RPBE": 0.2}}, "rise_of_the_top_from_the_clean_face_eV": {"rev-vdW-DF2": 0.07, "r²SCAN+rVV10": -0.02, "optB88-vdW": 0.22, "RPBE": 0.35, "range": "0.37 eV, 224% of their mean size (0.24 eV without RPBE)", "signs": "too near zero to tell"}, "rates": {"about": "By transition-state theory, at kT/h over the highest in free energy of the top and the two sides, with no tunnelling, diffusion or count of equivalent paths. Where two fragments meet, a constant is per site, and is to be multiplied by both coverages. The adsorbate's atoms vibrate harmonically on a rigid slab, with imaginary modes and those under 50 cm⁻¹ raised to that, which understates the entropy of what is loosely bound. They leave out the layer's own vibrations and the entropy of its arrangements. The products apart have no energy here, so no rise to them is counted.", "°C": [200, 300, 400], "forward": {"rev-vdW-DF2_zero_point_change_to_the_top_eV": -0.17, "rev-vdW-DF2_prefactor_over_the_top_at_300_°C_per_s": "3.5e+12", "log10_rate_constant_per_s": {"rev-vdW-DF2": [5.3, 6.7, 7.6], "r²SCAN+rVV10": [4.6, 6.1, 7.1], "optB88-vdW": [3.8, 5.4, 6.5], "RPBE": [4.0, 5.5, 6.6], "range": [1.5, 1.3, 1.1], "range_without_RPBE": [1.5, 1.3, 1.1]}}, "from_the_gas": {"about": "Of an ideal gas that is trapped at every collision, and then either leaves or takes this step, on 15 sites a nm².", "collisions_per_site_and_s_at_10_Pa": [4200.0, 3800.0, 3500.0], "log10_chance_per_collision": {"rev-vdW-DF2": [0.0, 0.0, 0.0], "r²SCAN+rVV10": [0.0, 0.0, 0.0], "optB88-vdW": [0.0, 0.0, 0.0], "RPBE": [-11.2, -10.5, -9.9], "range": [11.2, 10.5, 9.9], "range_without_RPBE": [0.0, 0.0, 0.0]}}}, "in_rev-vdW-DF2": {"apart": {"Rh(hfac)(CO)2*": "Rh to 1 Rh and 2 Si; C to 1 Rh (×3); O to 1 Rh; O to 2 Rh; C to 1 Si; O to 1 Si"}, "along_the_path": {"before": {"eV_against_the_top_on_the_structures_mesh": -0.84, "parting_C8–H9_Å": 1.1, "bonded": "Rh to 1 Rh and 2 Si; C to 1 Rh (×3); O to 1 Rh; O to 2 Rh; C to 1 Si; O to 1 Si"}, "top": {"eV_against_the_top_on_the_structures_mesh": 0.0, "parting_C8–H9_Å": 1.56, "bonded": "Rh to 2 Rh and 2 Si; C to 1 Rh (×2); O to 1 Rh (×2); C to 2 Rh; H to 1 Rh; C to 1 Si; O to 1 Si"}, "after": {"eV_against_the_top_on_the_structures_mesh": -0.68, "parting_C8–H9_Å": 2.88, "bonded": "Rh to 2 Rh and 2 Si; C to 1 Rh (×2); O to 1 Rh (×2); C to 3 Rh; H to 3 Rh; C to 1 Si; O to 1 Si"}}, "at_the_top": {"bonds_to_the_slab_Å": {"Rh1–Si(l)": [2.37, 2.85], "Rh1–Rh(s)": [2.74, 2.99], "C4–Rh(s)": [1.97], "O5–Rh(s)": [2.27], "O6–Rh(s)": [2.17], "C7–Rh(s)": [2.12], "C8–Rh(s)": [2.14, 2.19], "H9–Rh(s)": [1.65], "C10–Si(l)": [2.04], "O11–Si(l)": [1.72]}, "own_bonds_Å": {"Rh1–C2": 1.89, "C2–O3": 1.15, "Rh1–C4": 1.93, "C4–O5": 1.21, "Rh1–O6": 2.34, "O6–C7": 1.37, "C7–C8": 1.52, "C8–C10": 1.55, "Rh1–O11": 2.39, "C10–O11": 1.44, "C10–C12": 1.53, "C12–F13": 1.34, "C12–F14": 1.36, "C12–F15": 1.35, "C7–C16": 1.54, "C16–F17": 1.35, "C16–F18": 1.36, "C16–F19": 1.36}, "bader_charge_e": -2.36, "bader_charges_e": {"Rh1": 0.27, "C2": 1.01, "O3": -1.08, "C4": 0.73, "O5": -1.08, "O6": -0.98, "C7": 0.5, "C8": -0.21, "C10": -0.02, "O11": -1.25, "C12": 1.75, "F13": -0.62, "F14": -0.62, "F15": -0.63, "C16": 1.74, "F17": -0.61, "F18": -0.64, "F19": -0.64}, "work_function_eV": {"the_layer_alone": 5.2, "with_it": 5.62}, "wavenumbers_cm-1": "884i 35 48 54 58 64 71 96 101 119 137 142 155 168 176 208 228 231 265 271 304 332 352 365 386 407 414 438 446 468 488 505 531 539 574 593 604 615 635 649 689 728 758 818 917 950 1011 1033 1063 1078 1090 1120 1170 1200 1598 1731 2029", "structure_Å": "Rh1 0.00 0.00 1.72; C2 -0.41 -0.61 3.47; O3 -0.66 -1.07 4.49; C4 1.40 -1.25 1.27; O5 2.23 -1.85 1.92; O6 1.79 1.50 1.83; C7 1.50 2.84 1.71; C8 0.15 3.18 1.07; H9 0.30 4.73 0.97; C10 -1.24 3.12 1.75; O11 -1.63 1.74 1.89; C12 -1.47 3.77 3.12; F13 -0.87 3.12 4.13; F14 -2.80 3.78 3.39; F15 -1.05 5.06 3.12; C16 2.09 3.55 2.94; F17 1.70 2.96 4.09; F18 3.45 3.50 2.94; F19 1.72 4.86 3.01; Rh(s) 1.05 -0.91 -0.64; Rh(s) 0.35 1.82 -0.63; Si(l) -2.17 1.23 0.34; Si(l) -1.50 -1.35 0.48; Rh(s) 3.62 -1.72 0.13; Rh(s) 2.90 0.96 0.04; Rh(s) 2.42 3.54 -0.07; Rh(s) -0.05 4.47 -0.62; Si(l) -2.53 3.94 0.40"}}, "notes": ["Rh(hfac)(CO)2* is bound differently on the clean face (Rh to 5 Rh; C to 1 Rh (×4); O to 1 Rh), so the two faces' values are of unlike states."], "run_times": ["a search for a fragment's layers with the learned potential PET-MAD (162 atoms): 6,352 s on 16 vCPUs (Intel Xeon).", "anneals by molecular dynamics, and relaxations with a learned potential, and not DFT (128 atoms): 90 s on one shared H100.", "relaxations with a learned potential, and not DFT (128 atoms): 1 s on one shared H100.", "rev-vdW-DF2 relaxation of a slab in our DFT code, 4 runs (128 atoms): 144 to 336 s each on 16 vCPUs (AMD EPYC, Intel Xeon).", "rev-vdW-DF2 single point on a slab in our DFT code, with a search for lower electronic states, 3 runs (128 to 147 atoms): 179 to 935 s each on 16 vCPUs (AMD EPYC, Intel Xeon).", "a search for a fragment's poses with the learned potential PET-MAD (147 atoms): 3,642 s on 16 vCPUs (AMD EPYC).", "a search for a step's saddles with the learned potential PET-MAD (147 atoms): 2,436 s on 16 vCPUs (AMD EPYC).", "rev-vdW-DF2 search for a saddle and its ends in our DFT code, with the learned potential PET-MAD choosing the steps (147 atoms): 2,493 s on 16 vCPUs (AMD EPYC).", "r²SCAN+rVV10 single point on a slab in our DFT code, with a search for lower electronic states, 2 runs (128 to 147 atoms): 359 to 485 s each on 16 vCPUs (AMD EPYC, Intel Xeon).", "optB88-vdW single point on a slab in our DFT code, with a search for lower electronic states, 2 runs (128 to 147 atoms): 111 to 124 s each on 16 vCPUs (Intel Xeon).", "RPBE single point on a slab in our DFT code, with a search for lower electronic states, 2 runs (128 to 147 atoms): 79 to 84 s each on 16 vCPUs (AMD EPYC).", "rev-vdW-DF2 force constants of an adsorbate by finite differences in our DFT code, 4 runs (147 atoms): 1,739 to 3,231 s each on 16 vCPUs (AMD EPYC, Intel Xeon)."]}